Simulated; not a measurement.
{"reaction": "AsI → As + I", "what": "Loss of I from arsenic monoiodide as a radical, in the gas", "about": "Each species is calculated as one uncharged molecule in vacuum, in its lowest form found, whatever its form in a real solid, liquid or vapour. Molecules are chosen to fill series, and some have never been made.", "series": ["Loss of I from MI as a radical, in the gas", "Loss of X from AsX as a radical, in the gas", "Loss of I from AsIₙ as a radical, in the gas"], "method": {"program": "The DFT code, in Gaussian basis sets, with all electrons and scalar relativity (X2C).", "structures": "Shapes, conformers and spins were searched with the learned potential OrbMol-v2. The lowest few of each spin were then relaxed in PBE0-D3(BJ), which also gave the harmonic vibrations. That used x2c-TZVPPall on C and H, and the energies' basis on other atoms.", "energies": "Single points on those structures, each with a search for lower electronic states, in x2c-TZVPPall (quadruple zeta from K on) with added diffuse functions, and with no counterpoise correction. Open shells are unrestricted, and so is a singlet where that lowers it. Each species has the spin that is lowest in ωB97M-V, which is the main method. ωB97M(2) is a double hybrid.", "CCSD(T)": "On restricted Hartree–Fock orbitals, in x2c-TZVPPall, plus MP2's change on going to x2c-QZVPPall with added diffuse functions. Hf to Hg instead have cc-pwCVTZ-PP and cc-pwCVQZ-PP, with core potentials. The valence is correlated, with any shells just under it, and the rest is frozen. It isn't extrapolated to a complete basis.", "thermal_terms": "An ideal gas at 1 bar, of rigid rotors with PBE0-D3(BJ)'s unscaled harmonic vibrations. The entropy of modes under about 100 cm⁻¹ is damped by Grimme's formula. Only one conformer counts, so entropies and free energies of floppy molecules are rough. All the methods share these terms, and the spin–orbit shift.", "charges_and_bond_orders": "Intrinsic charges and spin populations come from the DFT code's own form of intrinsic atomic orbitals, and bond orders are Wiberg–Mayer indices in similar orbitals.", "spin_orbit_coupling": "Its shift is that of self-consistent two-component PBE0, in a triple-zeta basis with spin–orbit core potentials on heavy atoms. A light degenerate radical has its first-order lowering instead, and a free F, Cl or Br atom has its hydride's shift plus that lowering (an atom's from the DFT code's built-in PBE atom)."}, "check_against_measurements": "On 36 measured main-group bond enthalpies (nearly all to H, halogens or alkyls, and none of them to Ga or In), ωB97M-V is off by a mean of 10 kJ/mol (3.1%), and passes the marks that were set beforehand. Its changes between like molecules are 18% off, and 40 of the 40 clear ones have the right sign. The other methods' mean errors are PBE0-D3(BJ) 4.7% on 39, r²SCAN-D4 5.4% on 39, ωB97M(2) 3.3%, CCSD(T) 3.3% on 38. Cases that the two ωB97M functionals were probably fitted to don't count for those.", "check_of_the_search": "Of 139 random reactions that were searched again, with 2.5 times the effort and other random starts, 0 of 263 species and 2 of 32 saddles came out over 4 kJ/mol lower. The largest fall in a barrier was 41 kJ/mol (13%). The reaction enthalpies moved by a mean of 0.1 kJ/mol (0.04%). That leaves out 1 whose repeat hadn't ended.", "products_less_reactants": {"enthalpy_at_298_K_kJ_per_mol": {"ωB97M-V": 189.8, "PBE0-D3(BJ)": 212.1, "r²SCAN-D4": 214.9, "ωB97M(2)": 197.0, "CCSD(T)": 187.5}, "agreement": "The 5 values agree on its sign. They span 27 kJ/mol, or 14% of ωB97M-V's.", "its_parts_kJ_per_mol": {"ωB97M-V electronic energy": 219.8, "spin–orbit shift": -29.8, "PBE0-D3(BJ) zero-point energy": -1.6, "heating to 298 K": 1.4}, "PBE0-D3(BJ)_entropy_at_298_K_J_per_mol_K": 89, "ωB97M-V_Gibbs_energy_at_1_bar_kJ_per_mol": {"298 K": 163, "500 K": 145, "700 K": 127}, "D3(BJ)_dispersion's_part_of_PBE0's_value_kJ_per_mol": 4.4}, "the_broken_bond_in_PBE0-D3(BJ)": {"ligand": "I", "distances_Å": {"As–I": 2.486}, "bond_order": 1.29, "relaxed_force_constant_N_per_m": 189, "ligand's_intrinsic_charge_e": -0.04, "ligand's_Bader_charge_e": -0.21, "electronic_energy_to_part_the_unrelaxed_fragments_kJ_per_mol": 241, "their_relaxation_afterwards_kJ_per_mol": {"the rest": 0, "the ligand": 0}}, "ceilings_on_the_rate": {"method": "A rough ceiling, as no path was searched: the equilibrium constant, times the rate at which the two products would rejoin if every collision of hard spheres 5 Å across did so, and at most kT/h. A barrier to rejoining, a change of spin or the need to line up makes the real rate lower, perhaps by powers of ten. It's the forward rate alone, in the high-pressure limit, so a small molecule at a reactor's pressure can be far slower, and a surface far faster. The rates aren't checked against measurements, and an error of 10 kJ/mol changes one 8-fold at 300 °C. The methods share their entropies, whose error can be tenfold too, and isn't in the spread.", "200 °C": {"log10_of_the_rate_per_s": {"ωB97M-V": -6.6, "PBE0-D3(BJ)": -9.0, "r²SCAN-D4": -9.3, "ωB97M(2)": -7.4, "CCSD(T)": -6.3}, "spread_across_methods_in_powers_of_ten": 3.0, "in_ωB97M-V": {"set_by": "the products' parting", "ΔH_kJ_per_mol": 190, "log10_of_the_prefactor_of_exp(−ΔH/RT)_per_s": 14.5}}, "300 °C": {"log10_of_the_rate_per_s": {"ωB97M-V": -2.9, "PBE0-D3(BJ)": -5.0, "r²SCAN-D4": -5.2, "ωB97M(2)": -3.6, "CCSD(T)": -2.7}, "spread_across_methods_in_powers_of_ten": 2.5, "in_ωB97M-V": {"set_by": "the products' parting", "ΔH_kJ_per_mol": 191, "log10_of_the_prefactor_of_exp(−ΔH/RT)_per_s": 14.5}}, "400 °C": {"log10_of_the_rate_per_s": {"ωB97M-V": -0.4, "PBE0-D3(BJ)": -2.1, "r²SCAN-D4": -2.3, "ωB97M(2)": -0.9, "CCSD(T)": -0.2}, "spread_across_methods_in_powers_of_ten": 2.1, "in_ωB97M-V": {"set_by": "the products' parting", "ΔH_kJ_per_mol": 191, "log10_of_the_prefactor_of_exp(−ΔH/RT)_per_s": 14.5}}}, "species": [{"species": "AsI", "name": "arsenic monoiodide", "formula": "AsI", "spin": "triplet", "⟨S²⟩_in_ωB97M-V": 2.007, "spins_tried": ["singlet", "triplet"], "starts_relaxed": {"by the learned potential": 18, "by DFT, until clearly higher": 2}, "in_PBE0-D3(BJ)": {"bonds_to_the_centre": [{"ligand": "I", "count": 1, "distances_Å": {"As–I": 2.486}, "bond_order": 1.29, "relaxed_force_constant_N_per_m": 189, "ligand's_intrinsic_charge_e": -0.04}], "centre's_charge_e": {"intrinsic": 0.04, "Bader": 0.21}, "centre's_intrinsic_spin_population": 1.85, "dipole_moment_D": 0.66, "highest_filled_level_eV": -6.55, "orbital_gap_eV": 3.51, "zero_point_energy_kJ_per_mol": 1.6, "entropy_at_298_K_J_per_mol_K": 266, "strongest_harmonic_infrared_bands_[cm⁻¹,km/mol]": [[261, 14]], "atoms_Å": "As 0.000 0.000 0.000; I -2.258 -0.869 0.571"}}, {"species": "As", "name": "arsenic atom", "formula": "As", "spin": "quartet", "⟨S²⟩_in_ωB97M-V": 3.751, "spins_tried": ["doublet", "quartet"], "electronic_energies_of_other_low_spins_over_this_one_kJ_per_mol": {"broken-symmetry doublet (a mixture of spins, with ⟨S²⟩ = 1.76 in ωB97M-V)": {"ωB97M-V": 64.2, "PBE0-D3(BJ)": 66.3, "r²SCAN-D4": 58.6, "ωB97M(2)": 74.6}}, "in_PBE0-D3(BJ)": {"centre's_intrinsic_spin_population": 3.0, "dipole_moment_D": 0.0, "highest_filled_level_eV": -7.09, "orbital_gap_eV": 4.52, "zero_point_energy_kJ_per_mol": 0.0, "entropy_at_298_K_J_per_mol_K": 174, "atoms_Å": "As 0.000 0.000 0.000"}}, {"species": "I", "name": "iodine atom", "formula": "I", "smiles": "[I]", "spin": "doublet", "⟨S²⟩_in_ωB97M-V": 0.753}], "run_times": ["search over shapes, conformers and spins, with the learned potential OrbMol-v2 (2 atoms): 15 s on 4 vCPUs (AMD EPYC).", "PBE0-D3(BJ) relaxations and vibrations, in the DFT code, 3 runs (1 to 2 atoms): 6 to 81 s each on 4 vCPUs (AMD EPYC).", "single points in four functionals, with PBE0's charges and bond orders, in the DFT code, 4 runs (1 to 2 atoms): 7 to 34 s each on 4 vCPUs (AMD EPYC).", "PBE0 single points without and with spin–orbit coupling, in the DFT code, 3 runs (1 to 2 atoms): 3 to 11 s each on 4 vCPUs (AMD EPYC).", "CCSD(T) in a triple-zeta basis, and MP2 in a quadruple-zeta one, in the DFT code, 3 runs (1 to 2 atoms): 5 to 12 s each on 4 vCPUs (AMD EPYC).", "PBE0-D3(BJ) single points of the two unrelaxed fragments, in the DFT code (1 atoms): 7 s on 4 vCPUs (AMD EPYC)."]}